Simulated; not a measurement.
{"formula": "Mo2O4(P2O7)", "space_group": "Pnma", "property": "point defect", "of": {"defect": "interstitial H"}, "method": {"name": "HSE06 supercell at one k-point, with the atoms held where r²SCAN left them after a search in PBEsol, and corrected for its size", "program": "VASP 6.6.1, with our DFT code for the band gap and the permittivities, and pydefect 0.10.1 for the correction"}, "notes": ["Charges from +1 to −1 were calculated, in a supercell of 120 atoms whose images lie 12.4 Å apart. There, at one mean-value k-point, away from Γ, VASP relaxed eleven defect structures with PBEsol, and then, with r²SCAN, the best at each charge that the defect held. A relaxation stops, often at its first step in the second functional, once it is predicted to gain under 4 meV more in the first or 8 meV in the second, and that gain is counted. One that runs out of steps may have up to 50 meV left. The size correction (after Kumagai and Oba) uses a static permittivity of 5.9 to 10.5 by axis.", "Only its likeliest places were calculated, so a lower one may have been missed. Only the nearest neighbours are listed, so longer bonds may be left out.", "In such a compound of Mo, HSE06's gap may be too wide as well as too narrow, and the levels' depths err with it.", "The remaining notes are on the crystal's structure and ground state.", "A real form can lie above another if it is made at high pressure or temperature. DFT can also misrank two forms, as r²SCAN puts rutile above anatase, and hcp Co above bcc.", "In a wide-gap oxide of Ti, V, Nb, Ta, Mo or W, the gap in r²SCAN is typically 0 to 15% below the measured edge of absorption, by our tests."], "caution": "Some of these results are doubtful; see the notes after them.", "structure": {"cell": {"a": 12.681, "b": 6.315, "c": 10.621}, "sites": [["Mo", "4c", -0.0005, 0.25, 0.2231], ["Mo", "4c", 0.2498, 0.25, 0.4778], ["P", "4c", 0.0306, 0.25, 0.6883], ["P", "4c", 0.3436, 0.25, 0.9861], ["O", "4c", 0.046, 0.25, 0.0758], ["O", "4c", 0.107, 0.25, 0.5806], ["O", "4c", 0.112, 0.25, 0.3145], ["O", "4c", 0.3299, 0.25, 0.6019], ["O", "4c", 0.3363, 0.25, 0.3516], ["O", "4c", 0.4101, 0.25, 0.1006], ["O", "4c", 0.414, 0.25, 0.8633], ["O", "8d", 0.037, 0.0547, 0.7719], ["O", "8d", 0.2265, 0.5558, 0.4703]], "relaxed_in": "r²SCAN", "starting_structure": "a measured one from the Crystallography Open Database"}, "values": {"host_band_gap_eV": 4.22, "stable_charges": [1, 0], "transition_levels": [{"charges": "+1/0", "above_valence_band_eV": 3.05, "below_conduction_band_eV": 1.17}]}, "ground_state": {"method": "r²SCAN", "program": "our DFT code", "energy_above_hull_meV_per_atom": 17, "magnetic_order": "none"}, "notes_on_the_results": {"notes": ["VASP then ran HSE06 on two of the defect's structures and on the perfect cell, with the atoms held. Those are the states that were stable in r²SCAN or might become so, and the hybrid hasn't tested any other charge. The valence-band top is the perfect cell's highest level, moved by r²SCAN's step from its k-point to the true top, and the gap of 4.2 eV is HSE06's by our DFT code.", "As the Fermi level rises through the gap, the defect's charge goes from +1 to 0. (+1/0) lies 3.05 eV above the valence-band top and 1.17 eV below the conduction-band bottom. No negative state was found to be stable in the gap.", "Counting from the valence-band top, the study from r²SCAN's energies, in the same gap, has (+1/0) at 3.25 eV.", "At a charge of +1, it has 1 O at 1.01 Å. At a charge of 0, with one unpaired electron and 78% of the atoms' spin on one Mo, it has 1 O at 0.98 Å.", "At a charge of 0, HSE06 leaves a force of 0.8 eV/Å, net of any in the perfect cell, on an atom, so that state might gain up to some tenths of an eV by relaxing.", "The remaining notes are on the crystal's structure and ground state.", "The crystal lies 17 meV per atom above another structure of this formula, one built by analogy with a form of W₂P₂O₁₁, in space group Pnma too but with its atoms arranged differently."], "on_the_method": {"known_error": "This sort of defect wasn't checked systematically, but donors' levels deeper than 0.1 eV were 0.3 eV from measured ones on average, and anion vacancies' 0.5 eV."}}, "run_times": {"this_property": ["Our DFT code, r²SCAN single point (60 atoms, 12 k-points): 30 s on 4 vCPUs (AMD EPYC).", "Our DFT code, HSE06 single point with band energies (60 atoms, 12 k-points, bands at 2 k-points): 5.6 min on 32 vCPUs (AMD EPYC).", "Our DFT code, r²SCAN single point with band energies (60 atoms, 45 k-points, bands at 4 k-points): 19 s on 16 vCPUs (AMD EPYC).", "Our DFT code, r²SCAN DFPT Γ-point phonons, permittivity and Born charges with their ground state (60 atoms, 12 k-points, further k-points of its own for the field's response): 3.7 min on 16 vCPUs (AMD EPYC).", "pydefect, finite-size charge corrections, 12 runs: 2 to 3 s each on 4 vCPUs (AMD EPYC), summing to 34 s.", "Its runs, timed or not, include those on the perfect crystal, and the semilocal search for the defect's structures."]}}